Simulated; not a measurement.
{"material": "Ir2P", "space_group": "Fm-3m (225)", "method": "Plane-wave PAW DFT in our DFT code, on a perfect, fully ordered crystal, which may really be disordered, or stable only at another pressure or temperature. The main method, r²SCAN, relaxed it at 0 K within its space group, and searched its primitive cell for a lower electronic or magnetic state. Its Fermi surface is in r²SCAN, PBEsol, LAK (the meta-GGA of Lebeda, Aschebrock and Kümmel), HSE06 and r²SCAN with spin–orbit coupling, all from that structure and any moments, with no further search. Spin–orbit coupling is left out unless it's named. The interpolated bands were cut into sheets at a row of energies, for a thermal mean at 295 K, and Chambers's formula was summed over the electrons' semiclassical orbits on them, without magnetic breakdown. Except in any section on phonons, the scattering isn't calculated. Every state is assumed to have either the same mean free path λ or the same relaxation time, whose size then cancels from the weak-field Hall coefficient. In PBEsol the sheets are the program's coarser ones, since the run with the usual ones failed. The Hall tensors for assumed scattering in PBEsol, at 295 K, and any bands' parts of them, come instead from further runs, in which our own code summed the weak-field limit of Chambers's formula over the sheets' triangles, with no orbits. Those sheets were cut at the usual accuracy, though in PBEsol without the program's optional refinement.", "definitions": "The Hall tensor R is that of E = (R B) × J, and is negative for electrons. Its mean is a third of its trace. The Hall density is 1/|eR|, from that mean, and counts the carriers only for a single round pocket. ρλ is the resistivity times an equal path, and its mean is that of the mean conductivity. The Hall mobility is the size of the mean R over the mean resistivity, so in an anisotropic metal it mixes directions. It's left out where the anisotropy is extreme, or puts it above the mobility for every choice of axes. The ballistic conductance is per area of the named plane. x lies along a, y in the plane of a and b, and z at right angles to both.", "tests": "Our tests, as shares of a Hall tensor's largest component (or of 0.5e-10 m³/C, if that is more), for assumed scattering: in the main method, finer meshes and sheets moved about 4,000 metals' tensors at 0 K by a median 0.3%, about one in 100 by over 10%, and the worst by 56%. Our own sum over the triangles stands in for the orbits where the usual sheets failed, where ρλ differs over tenfold between directions, or where the tensors at 0 and 295 K lie very far apart. In PBEsol, VASP with BoltzTraP2 repeated 131 cells of up to 8 atoms within a median 2.5% for equal paths and 5% for equal times, though a tenth were over about 20% off, and the worst 73%. The finer settings moved the mean transverse magnetoresistance at 100 T nm by a median 0.3% of itself and up to 20%, where it's over 0.001%. HSE06's k-mesh is twice as coarse as the others', and neither it nor the phonons' meshes were tested.", "lab_check": "Our Hall coefficients missed their lab check, which was fixed beforehand for equal paths. In 15 nonmagnetic compounds at room temperature, two of them silicides and none an aluminide, the main method's differed from the measured ones by a median 59%, with one sign wrong, and 5 of 14 elements' signs were wrong too. For equal times the compounds' differed by 57%, with no sign wrong. With the phonons' own scattering they differed by 39%, with no sign wrong, in the 14 that gave a value. Most of the measurements are of films or were read off figures, and three doubtful ones were left out. Other studies of three of our worst misses, which we looked for only afterwards, differ from those used by up to tenfold and lie nearer to ours, so these figures may overstate our errors up to twofold.", "doubts": ["Some of these results are doubtful; see the notes after them."], "with_the_phonons'_scattering": {"method": "The linearised Boltzmann equation was solved at 295 K, at each functional's own 0 K lattice and without spin–orbit coupling, with harmonic phonons and their couplings from density-functional perturbation theory. It leaves out thermal expansion, anharmonicity, defects and all other scattering. The mean free path is ρλ over the resistivity, averaged over three axes.", "by_method": {"r²SCAN": {"Hall_coefficient_1e-10_m3_C": 1.94, "resistivity_uohm_cm": 3.78, "mean_free_path_nm": 24.3, "Hall_mobility_cm2_V_s": 51.0, "cell_lengths_A": [5.548, 5.548, 5.548]}, "PBEsol": {"Hall_coefficient_1e-10_m3_C": 1.93, "resistivity_uohm_cm": 4.2, "mean_free_path_nm": 21.7, "Hall_mobility_cm2_V_s": 46.0, "cell_lengths_A": [5.533, 5.533, 5.533]}}, "no_result": {"RPBE": "Its harmonic phonons have imaginary modes, of up to 1.9i meV, beside which the scattering has no converged value."}, "the_resistivity's_lab_check": "This method missed its lab check. At room temperature the main method differed from the measured phonon-limited resistivities of 10 compounds by a factor of 1.6 on average (7 too low). Studies of one compound can differ by 70%. It differed from 16 less certain values, most of which include defects' resistance, by a factor of 1.9 on average (15 too low)."}, "Hall_coefficient_at_295_K_for_assumed_scattering_1e-10_m3_C": {"r²SCAN": {"equal_mean_free_paths": 2.25, "equal_relaxation_times": 1.55}, "PBEsol": {"equal_mean_free_paths": 2.27, "equal_relaxation_times": 1.55}, "LAK": {"equal_mean_free_paths": 2.23, "equal_relaxation_times": 1.52}, "HSE06": {"equal_mean_free_paths": 2.28, "equal_relaxation_times": 1.64}, "r²SCAN with spin–orbit coupling": {"equal_mean_free_paths": 2.33, "equal_relaxation_times": 1.46}}, "its_mean_for_equal_paths": {"sign": "All 5 methods with a value have it positive, though they share that assumption.", "range_across_methods_1e-10_m3_C": 0.1, "as_percent_of_their_mean_size": 4.4}, "from_that_mean": {"r²SCAN": {"sign": "as of holes", "Hall_density_1e22_per_cm3": 2.77, "Hall_density_per_atom": 0.395, "Hall_mobility_for_each_nm_of_path_cm2_V_s": 2.45}, "PBEsol": {"sign": "as of holes", "Hall_density_1e22_per_cm3": 2.75, "Hall_density_per_atom": 0.392, "Hall_mobility_for_each_nm_of_path_cm2_V_s": 2.48}, "LAK": {"sign": "as of holes", "Hall_density_1e22_per_cm3": 2.79, "Hall_density_per_atom": 0.398, "Hall_mobility_for_each_nm_of_path_cm2_V_s": 2.44}, "HSE06": {"sign": "as of holes", "Hall_density_1e22_per_cm3": 2.74, "Hall_density_per_atom": 0.389, "Hall_mobility_for_each_nm_of_path_cm2_V_s": 2.45}, "r²SCAN with spin–orbit coupling": {"sign": "as of holes", "Hall_density_1e22_per_cm3": 2.68, "Hall_density_per_atom": 0.382, "Hall_mobility_for_each_nm_of_path_cm2_V_s": 2.47}}, "by_band_in_r²SCAN_for_equal_paths": {"about": "The bands near the Fermi level, upwards in energy, but for those with next to no part. Two that a screw axis sticks together on a face of the zone count as one.", "bands": [{"percent_of_the_conductivity": 9.0, "part_of_the_mean_Hall_coefficient_1e-10_m3_C": 0.38}, {"percent_of_the_conductivity": 34.9, "part_of_the_mean_Hall_coefficient_1e-10_m3_C": 0.952}, {"percent_of_the_conductivity": 56.1, "part_of_the_mean_Hall_coefficient_1e-10_m3_C": 0.918}]}, "magnetoresistance": {"about": "The rise of the resistivity in a field, in % and to no finer than 0.001, for equal paths. It depends only on the field times the path. A mean is over fields and currents along x, y and z. These values have no lab check.", "transverse_mean": {"r²SCAN": {"100 T nm": 0.44, "1000 T nm": 16.0}, "PBEsol": {"100 T nm": 0.44, "1000 T nm": 16.0}, "LAK": {"100 T nm": 0.46, "1000 T nm": 16.0}, "HSE06": {"100 T nm": 0.45, "1000 T nm": 15.0}, "r²SCAN with spin–orbit coupling": {"100 T nm": 0.31, "1000 T nm": 14.0}}, "longitudinal_mean": {"r²SCAN": {"100 T nm": 0.12, "1000 T nm": 2.9}, "PBEsol": {"100 T nm": 0.12, "1000 T nm": 2.8}, "LAK": {"100 T nm": 0.13, "1000 T nm": 3.0}, "HSE06": {"100 T nm": 0.13, "1000 T nm": 3.0}, "r²SCAN with spin–orbit coupling": {"100 T nm": 0.05, "1000 T nm": 2.1}}}, "Fermi_surface": {"r²SCAN": {"rho_lambda_1e-16_ohm_m2": 9.19, "mean_speed_1e5_m_s": 11.8, "ballistic_conductance_1e15_S_m2": {"(001)": 0.794, "(110)": 0.819, "(111)": 0.84}}, "PBEsol": {"rho_lambda_1e-16_ohm_m2": 9.16, "mean_speed_1e5_m_s": 11.2, "ballistic_conductance_1e15_S_m2": {"(001)": 0.798, "(110)": 0.822, "(111)": 0.842}}, "LAK": {"rho_lambda_1e-16_ohm_m2": 9.16, "mean_speed_1e5_m_s": 12.0, "ballistic_conductance_1e15_S_m2": {"(001)": 0.794, "(110)": 0.823, "(111)": 0.844}}, "HSE06": {"rho_lambda_1e-16_ohm_m2": 9.31, "mean_speed_1e5_m_s": 13.4, "ballistic_conductance_1e15_S_m2": {"(001)": 0.783, "(110)": 0.809, "(111)": 0.828}}, "r²SCAN with spin–orbit coupling": {"rho_lambda_1e-16_ohm_m2": 9.41, "mean_speed_1e5_m_s": 10.5, "ballistic_conductance_1e15_S_m2": {"(001)": 0.798, "(110)": 0.795, "(111)": 0.813}}}, "at_0_K": {"Hall_coefficient_1e-10_m3_C": {"r²SCAN": {"equal_mean_free_paths": 2.25, "equal_relaxation_times": 1.55}}, "largest_change_of_a_component_with_finer_meshes_and_sheets_in_r²SCAN": {"equal_mean_free_paths": {"1e-10_m3_C": 0.001, "percent_of_the_largest_component": 0.1}, "equal_relaxation_times": {"1e-10_m3_C": 0.001, "percent_of_the_largest_component": 0.1}}}, "copper_calculated_likewise": {"Hall_coefficient_at_295_K_1e-10_m3_C": {"with_the_phonons'_scattering": {"r²SCAN": -0.399, "PBEsol": -0.389, "RPBE": -0.477}, "equal_mean_free_paths": {"r²SCAN": -0.357, "PBEsol": -0.358, "LAK": -0.35, "HSE06": -0.375}, "equal_relaxation_times": {"r²SCAN": -0.452, "PBEsol": -0.453, "LAK": -0.444, "HSE06": -0.472}}, "transverse_magnetoresistance_at_100_T_nm_percent": {"r²SCAN": 0.027, "PBEsol": 0.027, "LAK": 0.027, "HSE06": 0.028}}, "structure_in_r²SCAN": {"conventional_cell": {"lengths_A": [5.5482, 5.5482, 5.5482], "angles_deg": [90.0, 90.0, 90.0]}, "primitive_vectors_A": [[0.0, 2.7741, 2.7741], [2.7741, 0.0, 2.7741], [2.7741, 2.7741, 0.0]], "fractional_sites": [["Ir", 0.25, 0.25, 0.25], ["Ir", 0.75, 0.75, 0.75], ["P", 0.0, 0.0, 0.0]]}, "notes_on_the_results": {"doubts": ["In HSE06 the program warned of a possible lower state, with a gap or unpaired spins, though true metals can get that warning too. None was searched for.", "Its lattice has imaginary harmonic phonons at 295 K in RPBE, of up to 1.9i meV. Whether the real crystal keeps this structure wasn't calculated. In RPBE the program warned that its phonons hadn't converged with their meshes."]}, "run_times": ["r²SCAN relaxation of the crystal, with a search for lower electronic states, in our DFT code (3 atoms): 28 s on 32 vCPUs (AMD EPYC).", "r²SCAN Fermi sheets at 295 K, with their orbits in a magnetic field, in our DFT code (3 atoms): 98 s on 16 vCPUs (AMD EPYC).", "r²SCAN Fermi sheets at 0 K, with their orbits in a magnetic field, in our DFT code, 2 runs (3 atoms): 16 to 18 s each on 16 vCPUs (AMD EPYC 9R45, Intel Xeon).", "PBEsol Fermi sheets at 295 K, with their orbits in a magnetic field, in our DFT code, in which at least one calculation stopped for want of memory: 41 s on 16 vCPUs (AMD EPYC 9R45).", "PBEsol Fermi sheets at 295 K, with their orbits in a magnetic field, in our DFT code (3 atoms): 24 s on 16 vCPUs (AMD EPYC 9755).", "LAK Fermi sheets at 295 K, with their orbits in a magnetic field, in our DFT code (3 atoms): 121 s on 16 vCPUs (Intel Xeon).", "HSE06 Fermi sheets at 295 K, with their orbits in a magnetic field, in our DFT code (3 atoms): 90 s on 16 vCPUs (AMD EPYC 9755).", "r²SCAN with spin–orbit coupling Fermi sheets at 295 K, with their orbits in a magnetic field, in our DFT code (3 atoms): 57 s on 16 vCPUs (AMD EPYC).", "r²SCAN phonons and their Hall coefficient, in our DFT code (3 atoms): 569 s on 32 vCPUs (Intel Xeon).", "PBEsol relaxation of the crystal, with a search for lower electronic states, in our DFT code (3 atoms): 17 s on 32 vCPUs (Intel Xeon).", "PBEsol phonons and their Hall coefficient, in our DFT code (3 atoms): 363 s on 32 vCPUs (AMD EPYC).", "RPBE relaxation of the crystal, with a search for lower electronic states, in our DFT code (3 atoms): 24 s on 32 vCPUs (Intel Xeon).", "RPBE phonons and their Hall coefficient, in our DFT code (3 atoms): 235 s on 32 vCPUs (Intel Xeon).", "PBEsol Fermi sheets at 295 K, for the sum over their triangles, in our DFT code (3 atoms): 18 s on 16 vCPUs (Intel Xeon)."]}